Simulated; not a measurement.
{"formula": "Cs2Co3ScF12", "space_group": "P-1", "property": "orbital make-up of the electronic states", "method": {"name": "r²SCAN+U (U = 2.3 eV on Co), with Löwdin's projections of the states", "program": "our DFT code", "known_error": "In our tests on eleven compounds of Cr to Ni, VASP's U, which acts on other orbitals than our DFT code's, gave the d states 1 to 9 points more of the valence edge, in one made the lowest empty state another band's, and moved the d states' centre up by up to 0.4 eV and the anion's p down by up to 0.6 in the five where those were compared, while another choice of orbitals often changes a share by 10 to 60% of itself."}, "notes": ["Our DFT code projects the states on free atoms' orbitals, made orthogonal by Löwdin's method, and our own script averages over energy, so counts and shares are approximate.", "A shell's centre is the mean energy of the middle 80% of its filled states, over all its element's atoms, and its marks are the means around their 10% and 90% points. Its count includes its share of the bonds, so a formally empty shell has one too.", "What a shell has below the lowest energy that is counted, as in the 2s bands of N, O and F, is left out, so its count can be short.", "Energies are from the valence-band top, and states are counted down to −12 eV, or −17 for Cs 5p. A shell may have gaps between its marks, so its centre is a mean and needn't be a level. Weight in a distant band can pull a mark far out, and the centre too.", "The U lowers the filled states of the shell that it acts on and raises the empty ones, so these figures depend on its size.", "The shares of the highest filled and the lowest empty state are means over any states that are degenerate with them. Those within 0.3 eV can differ, since a flatter band nearby can outweigh that state.", "The rest of the states lies in shells that aren't named, such as most elements' outer s, or in no orbital, as between the atoms. Most metals' empty p shells aren't projected on, so their neighbours' counts and shares take in part of that weight.", "The empty d shell of Cs isn't projected on, so the other atoms' shares take in part of that weight.", "The d shell of Sc is wide enough to take in part of the neighbours' states, so its weight in the filled states can be too high.", "These states are calculated without spin–orbit coupling, which would split Cs 5p.", "The remaining notes are on the crystal's structure and ground state.", "In our tests on five chlorides and bromides, the gap in r²SCAN with a U was up to 1.5 eV too narrow. We have tested no fluoride, whose gap may be several eV too narrow.", "r²SCAN+U can choose the wrong magnetic order, or give one to a crystal that really has none.", "With a U, an order of the d orbitals can distort a crystal far more than it really does."], "caution": "The crystal's structure or ground state is in some doubt; see the notes after the results.", "structure": {"cell": {"a": 7.336, "b": 7.36, "c": 7.458, "alpha": 60.96, "beta": 61.01, "gamma": 60.45}, "sites": [["Cs", "2i", 0.3805, 0.3838, 0.3516], ["Co", "1a", 0, 0, 0], ["Co", "1c", 0, 0.5, 0], ["Co", "1d", 0.5, 0, 0], ["Sc", "1b", 0, 0, 0.5], ["F", "2i", 0.0733, 0.6794, 0.6762], ["F", "2i", 0.0836, 0.0669, 0.6748], ["F", "2i", 0.0871, 0.6808, 0.0567], ["F", "2i", 0.3217, 0.9296, 0.3089], ["F", "2i", 0.327, 0.3081, 0.9404], ["F", "2i", 0.3267, 0.9389, 0.9323]], "relaxed_in": "r²SCAN+U (U = 2.3 eV on Co)", "starting_structure": "a calculated one from the Alexandria database"}, "values": {"filled_shells": {"Cs 5p": {"electrons_per_atom": 6.0, "centre_eV": -7.11, "lower_mark_eV": -7.3, "upper_mark_eV": -6.4}, "Co 3d": {"electrons_per_atom": 7.0, "centre_eV": -3.39, "lower_mark_eV": -7.8, "upper_mark_eV": -0.3}, "Sc 3d": {"electrons_per_atom": 1.0, "centre_eV": -4.92, "lower_mark_eV": -6.2, "upper_mark_eV": -3.4}, "F 2p": {"electrons_per_atom": 5.7, "centre_eV": -4.18, "lower_mark_eV": -6.0, "upper_mark_eV": -2.7}}, "shares_within_0.3_eV_of_the_valence_band_top_percent": {"Co 3d": 86, "F 2p": 13, "the rest": 1}, "shares_within_0.3_eV_of_the_conduction_band_bottom_percent": {"Co 3d": 87, "F 2p": 12, "the rest": 1}, "shares_of_the_highest_filled_state_percent": {"Co 3d": 83, "F 2p": 16, "the rest": 1}, "shares_of_the_lowest_empty_state_percent": {"Co 3d": 86, "F 2p": 12, "the rest": 1}, "other_spins_edge_below_the_valence_band_top_eV": 0.14, "other_spins_edge_above_the_conduction_band_bottom_eV": 3.29, "top_and_bottom_have_opposite_spins": false}, "ground_state": {"method": "r²SCAN+U", "program": "our DFT code", "energy_above_hull_meV_per_atom": 0, "magnetic_order": "ferrimagnetic", "kind_of_order_is_decided_in_this_method": false}, "notes_on_the_results": {"notes": ["The highest energy at which Cs 5p holds most of the states is −6.88 eV, with no empty range between that and the next filled states.", "The remaining notes are on the crystal's structure and ground state.", "The crystal's relaxation began in space group R-3m with 18 atoms in the primitive cell, and didn't keep that symmetry.", "The magnetic order is undecided, since the runs disagree on how the lowest states rank.", "Against the structure on which the magnetic orders were first compared, the lowest one's relaxation shifts atoms by up to 0.12 Å.", "The electrons with a U may settle in several states, and this is the lowest that a search found in this cell."]}, "run_times": {"this_property": ["Our DFT code, r²SCAN+U single point with density of states (18 atoms, 5×5×5 k-mesh, 9×9×9 k-mesh for the density of states, spin-polarised): 91 s on 16 vCPUs (AMD EPYC)."]}}